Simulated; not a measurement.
{"formula": "TaRhIrPd", "space_group": "Pmmm", "property": "orbital make-up of the electronic states", "method": {"name": "r²SCAN, with Löwdin's projections of the states", "program": "our DFT code", "known_error": "In our tests on 61 crystals, our DFT code and VASP agreed within 0.05 eV on a centre and 1 point on a share nine times in ten, but another choice of orbitals often changes a share by 10 to 60% of itself, and typically moves a centre by 0.1 eV, or by 0.3 for an early metal's d and 0.7 for a metal's p."}, "notes": ["Our DFT code projects the states on free atoms' orbitals, made orthogonal by Löwdin's method, and our own script averages over energy, so counts and shares are approximate.", "A shell's centre is the mean energy of the middle 80% of its filled states, over all its element's atoms, and its marks are the means around their 10% and 90% points. Its count includes its share of the bonds, so a formally empty shell has one too.", "Energies are from the Fermi level, and states are counted down to −12 eV, or −17 for Ta 5d. A shell may have gaps between its marks, so its centre is a mean and needn't be a level. Weight in a distant band can pull a mark far out, and the centre too.", "Densities of states are of both spins, and are converged to about 5%, except beside narrow peaks and in dips. Those at the Fermi level are averaged over about 0.1 eV, so beside a steep edge they take in its tail.", "The rest of the states lies in shells that aren't named, such as most elements' outer s, or in no orbital, as between the atoms. Most metals' empty p shells aren't projected on, so their neighbours' counts and shares take in part of that weight.", "These states are calculated without spin–orbit coupling, which would split Ir 5d and Ta 5d."], "values": {"filled_shells": {"Ta 5d": {"electrons_per_atom": 3.7, "centre_eV": -3.67, "lower_mark_eV": -6.1, "upper_mark_eV": -1.2}, "Rh 4d": {"electrons_per_atom": 8.3, "centre_eV": -3.04, "lower_mark_eV": -5.6, "upper_mark_eV": -0.9}, "Ir 5d": {"electrons_per_atom": 7.9, "centre_eV": -3.31, "lower_mark_eV": -5.7, "upper_mark_eV": -1.0}, "Pd 4d": {"electrons_per_atom": 9.1, "centre_eV": -4.04, "lower_mark_eV": -5.9, "upper_mark_eV": -1.7}}, "states_at_the_fermi_level_per_eV_per_atom": 0.75, "mean_states_per_eV_per_atom_in_ranges_from_the_fermi_level": {"−1.5 to 0 eV": 0.77, "−0.3 to 0 eV": 0.65, "0 to 0.3 eV": 0.58, "0 to 1.5 eV": 0.62}, "shares_at_the_fermi_level_percent": {"Rh 4d": 37, "Ir 5d": 30, "Pd 4d": 22, "Ta 5d": 6, "the rest": 5}, "states_at_the_fermi_level_per_eV_per_atom_of_its_element": {"Ta 5d": 0.19, "Rh 4d": 1.1, "Ir 5d": 0.9, "Pd 4d": 0.66}}, "structure": {"cell": {"a": 3.795, "b": 3.939, "c": 3.96}, "sites": [["Ta", "1a", 0, 0, 0], ["Rh", "1d", 0.5, 0, 0.5], ["Ir", "1f", 0.5, 0.5, 0], ["Pd", "1g", 0, 0.5, 0.5]], "relaxed_in": "r²SCAN", "starting_structure": "a calculated one from the Alexandria database"}, "ground_state": {"method": "r²SCAN", "program": "our DFT code", "energy_above_hull_meV_per_atom": 68, "magnetic_order": "none"}, "notes_on_the_results": {"notes": ["Within 1.5 eV of the Fermi level the density of states, per eV and atom and averaged over about 0.1 eV, is highest (1.33) at the upper end of that range. Within 1.5 eV of the Fermi level it is lowest (0.14) at +0.60 eV."]}, "run_times": {"this_property": ["Our DFT code, r²SCAN single point with density of states (4 atoms, 9×9×9 k-mesh, 17×17×17 k-mesh for the density of states): 52 s on 4 vCPUs (AMD EPYC)."]}}